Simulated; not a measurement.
{"formula": "CaInSb", "space_group": "I4/mmm", "property": "Mössbauer parameters", "of": {"nucleus": "121Sb"}, "method": {"name": "r²SCAN+rVV10", "program": "dft", "known_error": "In our tests its isomer shifts missed 16 measured ones by 0.5 mm/s on average, and its quadrupole couplings missed 83 measured ones of various elements, three of them Sb's, by 10% in the median."}, "notes": ["The parameters are for atoms at rest. Velocities are for the γ ray of 37.13 keV. The coupling is eQVzz, for the ground level's tabulated quadrupole moment Q of −543 mb (Stone, IAEA, INDC(NDS)-0833, 2021).", "The isomer shift is against InSb, from the density at the nucleus by a straight line that is fitted to the measured shifts of 16 sites. In our tests that line put InSb itself at +0.47 mm/s, and not at zero. How well it ranks similar crystals hasn't been tested.", "Spin–orbit coupling is left out, which can move the gradients at and beside In and Sb. In our tests it moved some heavy elements' by next to nothing, and Bi's in Bi₂Se₃ by over half."], "caution": "The crystal's structure or ground state is in some doubt; see the notes after the results.", "structure": {"cell": {"a": 4.537, "c": 16.533}, "sites": [["Ca", "4e", 0, 0, 0.1618], ["In", "4c", 0, 0.5, 0], ["Sb", "4e", 0, 0, 0.3539]], "relaxed_in": "r²SCAN+rVV10", "starting_structure": "a calculated one from the Alexandria database"}, "values": {"sites": {"Sb": {"isomer_shift_mm_per_s": 0.19, "quadrupole_coupling_mm_per_s": -7.71, "Vzz_1e21_V_per_m2": 17.6, "asymmetry": 0, "Vzz_axis": "along c (towards a neighbouring Ca)"}}}, "ground_state": {"method": "r²SCAN+rVV10", "program": "dft", "energy_above_hull_meV_per_atom": 112, "magnetic_order": "none"}, "notes_on_the_results": {"notes": ["By Löwdin's projections, Sb's valence shell holds 1.59 s and 3.82 p electrons, of which the p orbital along the axis of Vzz holds 1.16 electrons, and the two across it 1.33 each on average. These counts move charge from anions to cations, so they compare only between sites with like neighbours, and to about 0.03 electron. In our tests an imbalance of under 0.2 electron followed the gradient poorly. In a few test crystals an s electron was worth about −19 mm/s of shift, and a p electron +1.", "The remaining notes are on the crystal's structure and ground state.", "The crystal lies 112 meV per atom above another structure of this formula, one from Alexandria in space group Cmcm."]}, "run_times": {"this_property": ["r²SCAN+rVV10 single point with electric field gradients (6 atoms, 2,352 k-points): 13 s on 16 vCPUs (Intel Xeon).", "r²SCAN+rVV10 single point with electric field gradients (6 atoms, 1,125 k-points): 34 s on 4 vCPUs (Intel Xeon).", "r²SCAN+rVV10 single point (6 atoms, 512 k-points): 16 s on 4 vCPUs (Intel Xeon).", "Together these used 6.8 vCPU-minutes."]}}